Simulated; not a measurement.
{"series": "Guests in RhSi, on the Rh site", "what_changes": "the guest", "about": "These values are gathered from the members' own records, and the series may have further members that aren't given here. A pair of members is compared in the methods that have both. The methods disagree on it if two put it in opposite orders, each by more than any stated margin, and it's otherwise too close to tell if one is within that margin. Signs are counted likewise. A percentage is null where the mean size is within the margin. Agreement between methods doesn't show that they're right.", "quantities": [{"quantity": "the solution energy from the guest's element, with the replaced atom going to its own pure element, in eV", "methods_and_checks": ["Calculated in the DFT code at 0 K, at r²SCAN's structures, which began from a learned potential's search. The other methods are single points. These solution energies haven't been checked against measurements."], "members": [{"member": "Li", "r²SCAN": 1.68, "PBEsol": 1.65, "RPBE": 1.55, "optB86b-vdW": 1.49}, {"member": "Be", "r²SCAN": 2.29, "PBEsol": 2.2, "RPBE": 2.1, "optB86b-vdW": 2.09}, {"member": "Na", "r²SCAN": 3.65, "PBEsol": 3.78, "RPBE": 3.6, "optB86b-vdW": 3.42}, {"member": "Mg", "r²SCAN": 2.07, "PBEsol": 2.11, "RPBE": 1.94, "optB86b-vdW": 1.87}, {"member": "Al", "r²SCAN": 1.74, "PBEsol": 1.75, "RPBE": 1.6, "optB86b-vdW": 1.59}, {"member": "K", "r²SCAN": 6.04, "PBEsol": 6.1, "RPBE": 6.04, "optB86b-vdW": 5.64}, {"member": "Ca", "r²SCAN": 3.61, "PBEsol": 3.44, "RPBE": 3.41, "optB86b-vdW": 3.08}, {"member": "Sc", "r²SCAN": 1.28, "PBEsol": 1.25, "RPBE": 1.19, "optB86b-vdW": 1.03}, {"member": "Ti", "r²SCAN": 1.06, "PBEsol": 1.09, "RPBE": 0.99, "optB86b-vdW": 0.94}, {"member": "V", "r²SCAN": 1.35, "PBEsol": 1.58, "RPBE": 1.42, "optB86b-vdW": 1.48}, {"member": "Cr", "r²SCAN": 1.55, "PBEsol": 1.75, "RPBE": 1.52, "optB86b-vdW": 1.64}, {"member": "Mn", "r²SCAN": 1.14, "PBEsol": 1.36, "RPBE": 1.13, "optB86b-vdW": 1.24}, {"member": "Fe", "r²SCAN": 1.42, "PBEsol": 1.17, "RPBE": 1.21, "optB86b-vdW": 1.17}, {"member": "Co", "r²SCAN": 1.02, "PBEsol": 0.76, "RPBE": 0.83, "optB86b-vdW": 0.76}, {"member": "Ni", "r²SCAN": 0.81, "PBEsol": 0.72, "RPBE": 0.7, "optB86b-vdW": 0.66}, {"member": "Cu", "r²SCAN": 1.66, "PBEsol": 1.64, "RPBE": 1.55, "optB86b-vdW": 1.54}, {"member": "Zn", "r²SCAN": 2.06, "PBEsol": 2.1, "RPBE": 1.98, "optB86b-vdW": 1.94}, {"member": "Ga", "r²SCAN": 2.4, "PBEsol": 2.38, "RPBE": 2.27, "optB86b-vdW": 2.24}, {"member": "Ge", "r²SCAN": 3.33, "PBEsol": 3.04, "RPBE": 2.99, "optB86b-vdW": 2.93}, {"member": "Y", "note": "Its own record lists a doubt.", "r²SCAN": 2.77, "PBEsol": 2.68, "RPBE": 2.5, "optB86b-vdW": 2.35}, {"member": "Zr", "note": "Its own record lists a doubt.", "r²SCAN": 1.73, "PBEsol": 1.73, "RPBE": 1.54, "optB86b-vdW": 1.5}, {"member": "Nb", "note": "Its own record lists a doubt.", "r²SCAN": 1.95, "PBEsol": 1.98, "RPBE": 1.79, "optB86b-vdW": 1.83}, {"member": "Mo", "r²SCAN": 1.99, "PBEsol": 1.92, "RPBE": 1.84, "optB86b-vdW": 1.87}, {"member": "Ru", "r²SCAN": 0.51, "PBEsol": 0.51, "RPBE": 0.49, "optB86b-vdW": 0.52}, {"member": "Pd", "r²SCAN": 0.53, "PBEsol": 0.45, "RPBE": 0.48, "optB86b-vdW": 0.43}, {"member": "Ag", "r²SCAN": 2.36, "PBEsol": 2.21, "RPBE": 2.23, "optB86b-vdW": 2.13}, {"member": "Cd", "r²SCAN": 2.85, "PBEsol": 2.84, "RPBE": 2.8, "optB86b-vdW": 2.67}, {"member": "In", "r²SCAN": 2.99, "PBEsol": 3.1, "RPBE": 3.01, "optB86b-vdW": 2.9}, {"member": "Sn", "r²SCAN": 3.43, "PBEsol": 3.47, "RPBE": 3.28, "optB86b-vdW": 3.26}, {"member": "Sb", "r²SCAN": 4.25, "PBEsol": 4.09, "RPBE": 3.91, "optB86b-vdW": 3.9}, {"member": "La", "r²SCAN": 3.46, "PBEsol": 3.52, "RPBE": 3.2, "optB86b-vdW": 3.12}, {"member": "Hf", "note": "Its own record lists a doubt.", "r²SCAN": 1.58, "PBEsol": 1.61, "RPBE": 1.46, "optB86b-vdW": 1.4}, {"member": "Ta", "note": "Its own record lists a doubt.", "r²SCAN": 2.01, "PBEsol": 2.07, "RPBE": 1.86, "optB86b-vdW": 1.9}, {"member": "W", "r²SCAN": 2.55, "PBEsol": 2.44, "RPBE": 2.35, "optB86b-vdW": 2.36}, {"member": "Re", "r²SCAN": 1.64, "PBEsol": 1.61, "RPBE": 1.58, "optB86b-vdW": 1.59}, {"member": "Os", "r²SCAN": 1.01, "PBEsol": 1.06, "RPBE": 1.01, "optB86b-vdW": 1.02}, {"member": "Ir", "r²SCAN": 0.16, "PBEsol": 0.25, "RPBE": 0.2, "optB86b-vdW": 0.22}, {"member": "Pt", "r²SCAN": 0.15, "PBEsol": 0.21, "RPBE": 0.17, "optB86b-vdW": 0.16}, {"member": "Au", "r²SCAN": 1.78, "PBEsol": 1.71, "RPBE": 1.69, "optB86b-vdW": 1.63}], "agreement": {"margin": 0.05, "all methods": {"on_each_member's_sign": {"agree": 39, "disagree": 0}, "on_each_pair's_order": {"agree": 688, "disagree": 13, "too_close_to_tell": 40}}, "PBEsol against r²SCAN": {"on_each_member's_sign": {"agree": 39, "disagree": 0}, "on_each_pair's_order": {"agree": 700, "disagree": 9, "too_close_to_tell": 32}, "mean_difference": -0.0136, "mean_absolute_difference_as_percent_of_the_mean_size": 4.4, "mean_absolute_difference_in_changes_between_members_as_percent_of_their_mean_size": 10.3}, "RPBE against r²SCAN": {"on_each_member's_sign": {"agree": 39, "disagree": 0}, "on_each_pair's_order": {"agree": 709, "disagree": 1, "too_close_to_tell": 31}, "mean_difference": -0.114, "mean_absolute_difference_as_percent_of_the_mean_size": 5.9, "mean_absolute_difference_in_changes_between_members_as_percent_of_their_mean_size": 8.5}, "optB86b-vdW against r²SCAN": {"on_each_member's_sign": {"agree": 39, "disagree": 0}, "on_each_pair's_order": {"agree": 695, "disagree": 9, "too_close_to_tell": 37}, "mean_difference": -0.163, "mean_absolute_difference_as_percent_of_the_mean_size": 9.0, "mean_absolute_difference_in_changes_between_members_as_percent_of_their_mean_size": 12.6}}}, {"quantity": "the migration barrier of the guest and a vacancy as a pair, along the easiest direction, in eV", "methods_and_checks": ["Calculated in the DFT code at 0 K, at r²SCAN's structures, which began from a learned potential's search. The other methods are single points. In compounds, activation energies were on average 51% off the measured ones, and 9 of 10 were too high. That misses our mark for the values."], "members": [{"member": "Sc", "note": "A host atom's hop limits the path, and atoms can take wrong sites well under its top. Cycles with two host atoms on wrong sites weren't tried, so the barrier is an upper bound. Its own record lists a doubt.", "r²SCAN": 3.12, "PBEsol": 3.06, "RPBE": 2.8, "optB86b-vdW": 2.96}, {"member": "Ti", "note": "A host atom's hop limits the path, and atoms can take wrong sites well under its top. Cycles with two host atoms on wrong sites weren't tried, so the barrier is an upper bound. Its own record lists a doubt.", "r²SCAN": 2.88, "PBEsol": 3.05, "RPBE": 2.74, "optB86b-vdW": 2.95}, {"member": "V", "note": "A host atom's hop limits the path, and atoms can take wrong sites well under its top. Cycles with two host atoms on wrong sites weren't tried, so the barrier is an upper bound. Its own record lists a doubt.", "r²SCAN": 3.04, "PBEsol": 2.96, "RPBE": 2.69, "optB86b-vdW": 2.81}, {"member": "Cr", "note": "A host atom's hop limits the path, and atoms can take wrong sites well under its top. Cycles with two host atoms on wrong sites weren't tried, so the barrier is an upper bound. Its own record lists a doubt.", "r²SCAN": 3.07, "PBEsol": 2.93, "RPBE": 2.66, "optB86b-vdW": 2.78}, {"member": "Mn", "note": "A host atom's hop limits the path, and atoms can take wrong sites well under its top. Cycles with two host atoms on wrong sites weren't tried, so the barrier is an upper bound. Its own record lists a doubt.", "r²SCAN": 3.02, "PBEsol": 2.85, "RPBE": 2.6, "optB86b-vdW": 2.68}, {"member": "Fe", "note": "A host atom's hop limits the path, and atoms can take wrong sites well under its top. Cycles with two host atoms on wrong sites weren't tried, so the barrier is an upper bound. Its own record lists a doubt.", "r²SCAN": 2.89, "PBEsol": 2.77, "RPBE": 2.43, "optB86b-vdW": 2.54}, {"member": "Co", "note": "A host atom's hop limits the path, and atoms can take wrong sites well under its top. Cycles with two host atoms on wrong sites weren't tried, so the barrier is an upper bound. Its own record lists a doubt.", "r²SCAN": 2.72, "PBEsol": 3.05, "RPBE": 2.67, "optB86b-vdW": 2.84}, {"member": "Ni", "r²SCAN": 2.78, "PBEsol": 2.83, "RPBE": 2.52, "optB86b-vdW": 2.58}, {"member": "Cu", "note": "A host atom's hop limits the path, and atoms can take wrong sites well under its top. Cycles with two host atoms on wrong sites weren't tried, so the barrier is an upper bound. Its own record lists a doubt.", "r²SCAN": 3.03, "PBEsol": 3.11, "RPBE": 2.74, "optB86b-vdW": 2.85}, {"member": "Y", "note": "A host atom's hop limits the path, and atoms can take wrong sites well under its top. Cycles with two host atoms on wrong sites weren't tried, so the barrier is an upper bound. Its own record lists a doubt.", "r²SCAN": 2.38, "PBEsol": 2.56, "RPBE": 2.19, "optB86b-vdW": 2.36}, {"member": "Zr", "note": "A host atom's hop limits the path, and atoms can take wrong sites well under its top. Cycles with two host atoms on wrong sites weren't tried, so the barrier is an upper bound. Its own record lists a doubt.", "r²SCAN": 2.72, "PBEsol": 2.78, "RPBE": 2.45, "optB86b-vdW": 2.58}, {"member": "Nb", "note": "A host atom's hop limits the path, and atoms can take wrong sites well under its top. Cycles with two host atoms on wrong sites weren't tried, so the barrier is an upper bound. Its own record lists a doubt.", "r²SCAN": 2.83, "PBEsol": 2.79, "RPBE": 2.51, "optB86b-vdW": 2.66}, {"member": "Mo", "note": "A host atom's hop limits the path, and atoms can take wrong sites well under its top. Cycles with two host atoms on wrong sites weren't tried, so the barrier is an upper bound. Its own record lists a doubt.", "r²SCAN": 2.85, "PBEsol": 2.78, "RPBE": 2.55, "optB86b-vdW": 2.63}, {"member": "Ru", "r²SCAN": 2.9, "PBEsol": 2.9, "RPBE": 2.63, "optB86b-vdW": 2.76}, {"member": "Rh (the host's own)", "r²SCAN": 2.82, "PBEsol": 2.85, "RPBE": 2.52, "optB86b-vdW": 2.66}, {"member": "Pd", "note": "A host atom's hop limits the path, and atoms can take wrong sites well under its top. Cycles with two host atoms on wrong sites weren't tried, so the barrier is an upper bound. Its own record lists a doubt.", "r²SCAN": 3.03, "PBEsol": 3.1, "RPBE": 2.72, "optB86b-vdW": 2.87}, {"member": "Ag", "note": "A host atom's hop limits the path, and atoms can take wrong sites well under its top. Cycles with two host atoms on wrong sites weren't tried, so the barrier is an upper bound. Its own record lists a doubt.", "r²SCAN": 3.18, "PBEsol": 3.21, "RPBE": 2.84, "optB86b-vdW": 3.01}, {"member": "Hf", "note": "A host atom's hop limits the path, and atoms can take wrong sites well under its top. Cycles with two host atoms on wrong sites weren't tried, so the barrier is an upper bound. Its own record lists a doubt.", "r²SCAN": 2.94, "PBEsol": 2.95, "RPBE": 2.61, "optB86b-vdW": 2.76}, {"member": "Ta", "note": "A host atom's hop limits the path, and atoms can take wrong sites well under its top. Cycles with two host atoms on wrong sites weren't tried, so the barrier is an upper bound. Its own record lists a doubt.", "r²SCAN": 2.87, "PBEsol": 2.87, "RPBE": 2.59, "optB86b-vdW": 2.73}, {"member": "W", "note": "A host atom's hop limits the path, and atoms can take wrong sites well under its top. Cycles with two host atoms on wrong sites weren't tried, so the barrier is an upper bound. Its own record lists a doubt.", "r²SCAN": 2.84, "PBEsol": 2.74, "RPBE": 2.52, "optB86b-vdW": 2.65}, {"member": "Re", "r²SCAN": 3.11, "PBEsol": 3.0, "RPBE": 2.81, "optB86b-vdW": 2.92}, {"member": "Os", "r²SCAN": 3.32, "PBEsol": 3.26, "RPBE": 3.01, "optB86b-vdW": 3.13}, {"member": "Ir", "r²SCAN": 3.08, "PBEsol": 3.0, "RPBE": 2.75, "optB86b-vdW": 2.85}, {"member": "Pt", "r²SCAN": 3.06, "PBEsol": 3.07, "RPBE": 2.71, "optB86b-vdW": 2.85}, {"member": "Au", "note": "A host atom's hop limits the path, and atoms can take wrong sites well under its top. Cycles with two host atoms on wrong sites weren't tried, so the barrier is an upper bound. Its own record lists a doubt.", "r²SCAN": 3.15, "PBEsol": 3.14, "RPBE": 2.8, "optB86b-vdW": 2.94}], "agreement": {"margin": 0.05, "all methods": {"on_each_member's_sign": {"agree": 25, "disagree": 0}, "on_each_pair's_order": {"agree": 174, "disagree": 29, "too_close_to_tell": 97}}, "PBEsol against r²SCAN": {"on_each_member's_sign": {"agree": 25, "disagree": 0}, "on_each_pair's_order": {"agree": 186, "disagree": 22, "too_close_to_tell": 92}, "mean_difference": -0.0008, "mean_absolute_difference_as_percent_of_the_mean_size": 2.8, "mean_absolute_difference_in_changes_between_members_as_percent_of_their_mean_size": 58.1}, "RPBE against r²SCAN": {"on_each_member's_sign": {"agree": 25, "disagree": 0}, "on_each_pair's_order": {"agree": 206, "disagree": 15, "too_close_to_tell": 79}, "mean_difference": -0.303, "mean_absolute_difference_as_percent_of_the_mean_size": 10.3, "mean_absolute_difference_in_changes_between_members_as_percent_of_their_mean_size": 41.0}, "optB86b-vdW against r²SCAN": {"on_each_member's_sign": {"agree": 25, "disagree": 0}, "on_each_pair's_order": {"agree": 195, "disagree": 23, "too_close_to_tell": 82}, "mean_difference": -0.171, "mean_absolute_difference_as_percent_of_the_mean_size": 6.3, "mean_absolute_difference_in_changes_between_members_as_percent_of_their_mean_size": 49.7}}}, {"quantity": "the activation energy at a fixed concentration of vacancies, in eV", "methods_and_checks": ["Calculated in the DFT code at 0 K, at r²SCAN's structures, which began from a learned potential's search. The other methods are single points. In compounds, activation energies were on average 51% off the measured ones, and 9 of 10 were too high. That misses our mark for the values."], "members": [{"member": "Sc", "note": "A host atom's hop limits the path, and atoms can take wrong sites well under its top. Cycles with two host atoms on wrong sites weren't tried, so the barrier is an upper bound. Its own record lists a doubt.", "r²SCAN": 2.64, "PBEsol": 2.63, "RPBE": 2.37, "optB86b-vdW": 2.52}, {"member": "Ti", "note": "A host atom's hop limits the path, and atoms can take wrong sites well under its top. Cycles with two host atoms on wrong sites weren't tried, so the barrier is an upper bound. Its own record lists a doubt.", "r²SCAN": 2.57, "PBEsol": 2.75, "RPBE": 2.46, "optB86b-vdW": 2.66}, {"member": "V", "note": "A host atom's hop limits the path, and atoms can take wrong sites well under its top. Cycles with two host atoms on wrong sites weren't tried, so the barrier is an upper bound. Its own record lists a doubt.", "r²SCAN": 2.76, "PBEsol": 2.74, "RPBE": 2.47, "optB86b-vdW": 2.59}, {"member": "Cr", "note": "A host atom's hop limits the path, and atoms can take wrong sites well under its top. Cycles with two host atoms on wrong sites weren't tried, so the barrier is an upper bound. Its own record lists a doubt.", "r²SCAN": 2.88, "PBEsol": 2.8, "RPBE": 2.52, "optB86b-vdW": 2.63}, {"member": "Mn", "note": "A host atom's hop limits the path, and atoms can take wrong sites well under its top. Cycles with two host atoms on wrong sites weren't tried, so the barrier is an upper bound. Its own record lists a doubt.", "r²SCAN": 2.81, "PBEsol": 2.71, "RPBE": 2.45, "optB86b-vdW": 2.55}, {"member": "Fe", "note": "A host atom's hop limits the path, and atoms can take wrong sites well under its top. Cycles with two host atoms on wrong sites weren't tried, so the barrier is an upper bound. Its own record lists a doubt.", "r²SCAN": 2.69, "PBEsol": 2.68, "RPBE": 2.31, "optB86b-vdW": 2.45}, {"member": "Co", "note": "A host atom's hop limits the path, and atoms can take wrong sites well under its top. Cycles with two host atoms on wrong sites weren't tried, so the barrier is an upper bound. Its own record lists a doubt.", "r²SCAN": 2.58, "PBEsol": 2.94, "RPBE": 2.62, "optB86b-vdW": 2.78}, {"member": "Ni", "r²SCAN": 2.64, "PBEsol": 2.59, "RPBE": 2.37, "optB86b-vdW": 2.42}, {"member": "Cu", "note": "A host atom's hop limits the path, and atoms can take wrong sites well under its top. Cycles with two host atoms on wrong sites weren't tried, so the barrier is an upper bound. Its own record lists a doubt.", "r²SCAN": 2.63, "PBEsol": 2.63, "RPBE": 2.36, "optB86b-vdW": 2.46}, {"member": "Y", "note": "A host atom's hop limits the path, and atoms can take wrong sites well under its top. Cycles with two host atoms on wrong sites weren't tried, so the barrier is an upper bound. Its own record lists a doubt.", "r²SCAN": 0.77, "PBEsol": 1.06, "RPBE": 0.82, "optB86b-vdW": 0.95}, {"member": "Zr", "note": "A host atom's hop limits the path, and atoms can take wrong sites well under its top. Cycles with two host atoms on wrong sites weren't tried, so the barrier is an upper bound. Its own record lists a doubt.", "r²SCAN": 2.28, "PBEsol": 2.28, "RPBE": 2.08, "optB86b-vdW": 2.18}, {"member": "Nb", "note": "A host atom's hop limits the path, and atoms can take wrong sites well under its top. Cycles with two host atoms on wrong sites weren't tried, so the barrier is an upper bound. Its own record lists a doubt.", "r²SCAN": 2.51, "PBEsol": 2.43, "RPBE": 2.23, "optB86b-vdW": 2.36}, {"member": "Mo", "note": "A host atom's hop limits the path, and atoms can take wrong sites well under its top. Cycles with two host atoms on wrong sites weren't tried, so the barrier is an upper bound. Its own record lists a doubt.", "r²SCAN": 2.61, "PBEsol": 2.57, "RPBE": 2.33, "optB86b-vdW": 2.4}, {"member": "Ru", "r²SCAN": 2.79, "PBEsol": 2.85, "RPBE": 2.54, "optB86b-vdW": 2.68}, {"member": "Pd", "note": "A host atom's hop limits the path, and atoms can take wrong sites well under its top. Cycles with two host atoms on wrong sites weren't tried, so the barrier is an upper bound. Its own record lists a doubt.", "r²SCAN": 2.9, "PBEsol": 2.87, "RPBE": 2.57, "optB86b-vdW": 2.72}, {"member": "Ag", "note": "A host atom's hop limits the path, and atoms can take wrong sites well under its top. Cycles with two host atoms on wrong sites weren't tried, so the barrier is an upper bound. Its own record lists a doubt.", "r²SCAN": 2.82, "PBEsol": 2.75, "RPBE": 2.49, "optB86b-vdW": 2.65}, {"member": "Hf", "note": "A host atom's hop limits the path, and atoms can take wrong sites well under its top. Cycles with two host atoms on wrong sites weren't tried, so the barrier is an upper bound. Its own record lists a doubt.", "r²SCAN": 2.56, "PBEsol": 2.47, "RPBE": 2.25, "optB86b-vdW": 2.39}, {"member": "Ta", "note": "A host atom's hop limits the path, and atoms can take wrong sites well under its top. Cycles with two host atoms on wrong sites weren't tried, so the barrier is an upper bound. Its own record lists a doubt.", "r²SCAN": 2.57, "PBEsol": 2.49, "RPBE": 2.31, "optB86b-vdW": 2.44}, {"member": "W", "note": "A host atom's hop limits the path, and atoms can take wrong sites well under its top. Cycles with two host atoms on wrong sites weren't tried, so the barrier is an upper bound. Its own record lists a doubt.", "r²SCAN": 2.6, "PBEsol": 2.53, "RPBE": 2.28, "optB86b-vdW": 2.42}, {"member": "Re", "r²SCAN": 2.8, "PBEsol": 2.77, "RPBE": 2.54, "optB86b-vdW": 2.66}, {"member": "Os", "r²SCAN": 3.09, "PBEsol": 3.1, "RPBE": 2.81, "optB86b-vdW": 2.94}, {"member": "Ir", "r²SCAN": 2.92, "PBEsol": 2.89, "RPBE": 2.62, "optB86b-vdW": 2.71}, {"member": "Pt", "r²SCAN": 2.89, "PBEsol": 2.84, "RPBE": 2.54, "optB86b-vdW": 2.68}, {"member": "Au", "note": "A host atom's hop limits the path, and atoms can take wrong sites well under its top. Cycles with two host atoms on wrong sites weren't tried, so the barrier is an upper bound. Its own record lists a doubt.", "r²SCAN": 2.81, "PBEsol": 2.74, "RPBE": 2.47, "optB86b-vdW": 2.63}], "agreement": {"margin": 0.05, "all methods": {"on_each_member's_sign": {"agree": 24, "disagree": 0}, "on_each_pair's_order": {"agree": 177, "disagree": 20, "too_close_to_tell": 79}}, "PBEsol against r²SCAN": {"on_each_member's_sign": {"agree": 24, "disagree": 0}, "on_each_pair's_order": {"agree": 196, "disagree": 16, "too_close_to_tell": 64}, "mean_difference": -0.000417, "mean_absolute_difference_as_percent_of_the_mean_size": 2.9, "mean_absolute_difference_in_changes_between_members_as_percent_of_their_mean_size": 31.6}, "RPBE against r²SCAN": {"on_each_member's_sign": {"agree": 24, "disagree": 0}, "on_each_pair's_order": {"agree": 190, "disagree": 15, "too_close_to_tell": 71}, "mean_difference": -0.263, "mean_absolute_difference_as_percent_of_the_mean_size": 10.3, "mean_absolute_difference_in_changes_between_members_as_percent_of_their_mean_size": 31.2}, "optB86b-vdW against r²SCAN": {"on_each_member's_sign": {"agree": 24, "disagree": 0}, "on_each_pair's_order": {"agree": 181, "disagree": 19, "too_close_to_tell": 76}, "mean_difference": -0.135, "mean_absolute_difference_as_percent_of_the_mean_size": 6.6, "mean_absolute_difference_in_changes_between_members_as_percent_of_their_mean_size": 34.0}}}, {"quantity": "the binding energy of the lowest pair of the guest and a vacancy, positive where they attract, in eV", "methods_and_checks": ["Calculated in the DFT code at 0 K, at r²SCAN's structures, which began from a learned potential's search. The other methods are single points. In compounds, activation energies were on average 51% off the measured ones, and 9 of 10 were too high. That misses our mark for the values."], "members": [{"member": "Sc", "note": "A host atom's hop limits the path, and atoms can take wrong sites well under its top. Cycles with two host atoms on wrong sites weren't tried, so the barrier is an upper bound. Its own record lists a doubt.", "r²SCAN": 0.48, "PBEsol": 0.43, "RPBE": 0.43, "optB86b-vdW": 0.44}, {"member": "Ti", "note": "A host atom's hop limits the path, and atoms can take wrong sites well under its top. Cycles with two host atoms on wrong sites weren't tried, so the barrier is an upper bound. Its own record lists a doubt.", "r²SCAN": 0.31, "PBEsol": 0.31, "RPBE": 0.28, "optB86b-vdW": 0.29}, {"member": "V", "note": "A host atom's hop limits the path, and atoms can take wrong sites well under its top. Cycles with two host atoms on wrong sites weren't tried, so the barrier is an upper bound. Its own record lists a doubt.", "r²SCAN": 0.28, "PBEsol": 0.21, "RPBE": 0.22, "optB86b-vdW": 0.22}, {"member": "Cr", "note": "A host atom's hop limits the path, and atoms can take wrong sites well under its top. Cycles with two host atoms on wrong sites weren't tried, so the barrier is an upper bound. Its own record lists a doubt.", "r²SCAN": 0.19, "PBEsol": 0.13, "RPBE": 0.14, "optB86b-vdW": 0.15}, {"member": "Mn", "note": "A host atom's hop limits the path, and atoms can take wrong sites well under its top. Cycles with two host atoms on wrong sites weren't tried, so the barrier is an upper bound. Its own record lists a doubt.", "r²SCAN": 0.21, "PBEsol": 0.14, "RPBE": 0.14, "optB86b-vdW": 0.13}, {"member": "Fe", "note": "A host atom's hop limits the path, and atoms can take wrong sites well under its top. Cycles with two host atoms on wrong sites weren't tried, so the barrier is an upper bound. Its own record lists a doubt.", "r²SCAN": 0.2, "PBEsol": 0.09, "RPBE": 0.11, "optB86b-vdW": 0.09}, {"member": "Co", "note": "A host atom's hop limits the path, and atoms can take wrong sites well under its top. Cycles with two host atoms on wrong sites weren't tried, so the barrier is an upper bound. Its own record lists a doubt.", "r²SCAN": 0.15, "PBEsol": 0.11, "RPBE": 0.05, "optB86b-vdW": 0.05}, {"member": "Ni", "r²SCAN": 0.14, "PBEsol": 0.24, "RPBE": 0.15, "optB86b-vdW": 0.16}, {"member": "Cu", "note": "A host atom's hop limits the path, and atoms can take wrong sites well under its top. Cycles with two host atoms on wrong sites weren't tried, so the barrier is an upper bound. Its own record lists a doubt.", "r²SCAN": 0.4, "PBEsol": 0.48, "RPBE": 0.38, "optB86b-vdW": 0.39}, {"member": "Y", "note": "A host atom's hop limits the path, and atoms can take wrong sites well under its top. Cycles with two host atoms on wrong sites weren't tried, so the barrier is an upper bound. Its own record lists a doubt.", "r²SCAN": 1.61, "PBEsol": 1.51, "RPBE": 1.38, "optB86b-vdW": 1.4}, {"member": "Zr", "note": "A host atom's hop limits the path, and atoms can take wrong sites well under its top. Cycles with two host atoms on wrong sites weren't tried, so the barrier is an upper bound. Its own record lists a doubt.", "r²SCAN": 0.44, "PBEsol": 0.5, "RPBE": 0.38, "optB86b-vdW": 0.4}, {"member": "Nb", "note": "A host atom's hop limits the path, and atoms can take wrong sites well under its top. Cycles with two host atoms on wrong sites weren't tried, so the barrier is an upper bound. Its own record lists a doubt.", "r²SCAN": 0.32, "PBEsol": 0.35, "RPBE": 0.28, "optB86b-vdW": 0.3}, {"member": "Mo", "note": "A host atom's hop limits the path, and atoms can take wrong sites well under its top. Cycles with two host atoms on wrong sites weren't tried, so the barrier is an upper bound. Its own record lists a doubt.", "r²SCAN": 0.25, "PBEsol": 0.21, "RPBE": 0.21, "optB86b-vdW": 0.23}, {"member": "Ru", "r²SCAN": 0.11, "PBEsol": 0.05, "RPBE": 0.08, "optB86b-vdW": 0.08}, {"member": "Pd", "note": "A host atom's hop limits the path, and atoms can take wrong sites well under its top. Cycles with two host atoms on wrong sites weren't tried, so the barrier is an upper bound. Its own record lists a doubt.", "r²SCAN": 0.14, "PBEsol": 0.23, "RPBE": 0.15, "optB86b-vdW": 0.15}, {"member": "Ag", "note": "A host atom's hop limits the path, and atoms can take wrong sites well under its top. Cycles with two host atoms on wrong sites weren't tried, so the barrier is an upper bound. Its own record lists a doubt.", "r²SCAN": 0.36, "PBEsol": 0.46, "RPBE": 0.35, "optB86b-vdW": 0.36}, {"member": "Hf", "note": "A host atom's hop limits the path, and atoms can take wrong sites well under its top. Cycles with two host atoms on wrong sites weren't tried, so the barrier is an upper bound. Its own record lists a doubt.", "r²SCAN": 0.38, "PBEsol": 0.48, "RPBE": 0.36, "optB86b-vdW": 0.37}, {"member": "Ta", "note": "A host atom's hop limits the path, and atoms can take wrong sites well under its top. Cycles with two host atoms on wrong sites weren't tried, so the barrier is an upper bound. Its own record lists a doubt.", "r²SCAN": 0.31, "PBEsol": 0.38, "RPBE": 0.29, "optB86b-vdW": 0.29}, {"member": "W", "note": "A host atom's hop limits the path, and atoms can take wrong sites well under its top. Cycles with two host atoms on wrong sites weren't tried, so the barrier is an upper bound. Its own record lists a doubt.", "r²SCAN": 0.25, "PBEsol": 0.22, "RPBE": 0.23, "optB86b-vdW": 0.24}, {"member": "Re", "r²SCAN": 0.31, "PBEsol": 0.23, "RPBE": 0.26, "optB86b-vdW": 0.26}, {"member": "Os", "r²SCAN": 0.23, "PBEsol": 0.16, "RPBE": 0.2, "optB86b-vdW": 0.2}, {"member": "Ir", "r²SCAN": 0.16, "PBEsol": 0.11, "RPBE": 0.14, "optB86b-vdW": 0.14}, {"member": "Pt", "r²SCAN": 0.18, "PBEsol": 0.23, "RPBE": 0.18, "optB86b-vdW": 0.17}, {"member": "Au", "note": "A host atom's hop limits the path, and atoms can take wrong sites well under its top. Cycles with two host atoms on wrong sites weren't tried, so the barrier is an upper bound. Its own record lists a doubt.", "r²SCAN": 0.34, "PBEsol": 0.41, "RPBE": 0.33, "optB86b-vdW": 0.32}], "agreement": {"margin": 0.05, "all methods": {"on_each_member's_sign": {"agree": 22, "disagree": 0, "too_close_to_tell": 2}, "on_each_pair's_order": {"agree": 173, "disagree": 6, "too_close_to_tell": 97}}, "PBEsol against r²SCAN": {"on_each_member's_sign": {"agree": 23, "disagree": 0, "too_close_to_tell": 1}, "on_each_pair's_order": {"agree": 179, "disagree": 6, "too_close_to_tell": 91}, "mean_difference": -0.00333, "mean_absolute_difference_as_percent_of_the_mean_size": 20.4, "mean_absolute_difference_in_changes_between_members_as_percent_of_their_mean_size": 37.5}, "RPBE against r²SCAN": {"on_each_member's_sign": {"agree": 23, "disagree": 0, "too_close_to_tell": 1}, "on_each_pair's_order": {"agree": 191, "disagree": 0, "too_close_to_tell": 85}, "mean_difference": -0.0429, "mean_absolute_difference_as_percent_of_the_mean_size": 13.8, "mean_absolute_difference_in_changes_between_members_as_percent_of_their_mean_size": 20.8}, "optB86b-vdW against r²SCAN": {"on_each_member's_sign": {"agree": 23, "disagree": 0, "too_close_to_tell": 1}, "on_each_pair's_order": {"agree": 194, "disagree": 2, "too_close_to_tell": 80}, "mean_difference": -0.0383, "mean_absolute_difference_as_percent_of_the_mean_size": 12.6, "mean_absolute_difference_in_changes_between_members_as_percent_of_their_mean_size": 21.1}}}]}